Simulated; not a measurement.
{"formula": "CsTlHgCl6", "space_group": "P312", "property": "effective masses", "method": {"name": "r²SCAN+rVV10 without spin–orbit coupling or phonons, as the bare bands' conductivity masses, averaged over each edge's carriers at 300 K", "program": "The DFT code and BoltzTraP2 26.3.1", "known_error": "We have no test on bands as narrow as its holes', whose masses depend strongly on the functional, and whose real carriers often hop as small polarons, while in our tests the electrons' masses of 12 semiconductors were 8% off HSE06's."}, "notes": ["A carrier's mass is the harmonic mean over directions.", "The distance to the next band is the least at one k-point, among the states within 0.1 eV of the edge.", "A density-of-states mass gives the effective density of states at 300 K, and can lie under the conductivity mass where a band isn't parabolic.", "Spin–orbit coupling on its heavy atoms can change the masses markedly.", "Coordinates of k are in the reciprocal axes of the conventional cell.", "The remaining notes are on the crystal's structure and ground state.", "The gap of a halide in r²SCAN+rVV10 is typically 25 to 35% too narrow, by our tests."], "values": {"electron_mass_mₑ": 1.3, "electron_masses_by_direction_mₑ": {"in the ab plane": 1.3, "along c": 1.2}, "electron_density_of_states_mass_mₑ": 1.1, "effective_density_of_conduction_states_at_300_K_per_cm3": 2.9e+19, "conduction_bottom_at": "Γ", "distance_to_the_next_conduction_band_eV": 1.09, "hole_mass_mₑ": 11, "hole_masses_by_direction_mₑ": {"in the ab plane": 8.1, "along c": 30}, "hole_density_of_states_mass_mₑ": 16, "effective_density_of_valence_states_at_300_K_per_cm3": 1.6e+21, "valence_top_at": "near k = (0.67, −0.33, 0.25)", "distance_to_the_next_valence_band_eV": 0.0}, "structure": {"cell": {"a": 6.805, "c": 7.693}, "sites": [["Cs", "1a", 0, 0, 0], ["Tl", "1d", "1/3", "2/3", 0.5], ["Hg", "1f", "2/3", "1/3", 0.5], ["Cl", "6l", 0.0076, 0.3736, 0.3021]], "relaxed_in": "r²SCAN+rVV10", "starting_structure": "a calculated one from the Alexandria database"}, "ground_state": {"method": "r²SCAN+rVV10", "program": "dft", "energy_above_hull_meV_per_atom": 48, "magnetic_order": "none"}, "run_times": {"this_property": ["r²SCAN+rVV10 single point with band energies, 3 runs (9 atoms, 48 k-points): from 8 s (bands at 1 k-point) to 16 s (bands at 27 k-points) on 4 vCPUs (Intel Xeon), summing to 40 s.", "r²SCAN+rVV10 single point with band energies, 3 runs (9 atoms, 48 k-points): from 17 s to 26 s (both of those: bands at 320 k-points) on 16 vCPUs (Intel Xeon), summing to 62 s.", "BoltzTraP2, band interpolation and Boltzmann transport (9 atoms, 3 bands, 184 irreducible k-points): 4 s on 4 vCPUs (AMD EPYC).", "Together these used 19 vCPU-minutes."]}}